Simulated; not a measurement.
{"formula": "HfRu3Ga2", "space_group": "P-3m1", "property": "optical response and colour of a metal", "method": {"name": "r²SCAN", "program": "dft", "known_error": "In our tests on 21 metals, its reflectance near 633 nm missed the measured one by 4 percentage points in the median, but by 19 to 28 in copper, TiN and AuAl₂, and in an earlier test by 38 in VN."}, "notes": ["The spectrum is that of independent particles, without local fields or spin–orbit coupling. The free electrons' damping isn't calculated, but taken as 0.1 eV. The transitions between bands are smeared by 0.1 eV, and their lifetimes, which would smooth peaks and dips, are left out.", "A reflectance is a flat surface's at normal incidence, and the colour is that of its mirror reflection in daylight. They and ε are means over polarisations. The film is free-standing and has that mean ε, and the sunlight is AM1.5G. The sphere is far smaller than the wavelength, and a value for a range is a mean over photon energy.", "The lowest plasmon is taken as the first energy at which ε₁ rises through zero with an ε₂ under 2, or under 5 if that zero is sharp. The strongest peak of energy loss can lie far higher. Over 8 eV ε₁ often grazes zero, so the plasmon can be many eV wide, and another zero could have counted. Its energy hasn't been tested against measurement."], "values": {"unscreened_plasma_energy_of_free_electrons_eV": 4.34, "least_unscreened_plasma_energy_over_polarisations_eV": 3.81, "polarisation_of_plasmon_and_onset": "across c", "lowest_plasmon_eV": 21.22, "interband_onset_eV": null, "reflectance_percent": {"450 nm": 47, "550 nm": 44, "633 nm": 47, "650 nm": 47}, "permittivity_at_633_nm": {"ε1": 8.3, "ε2": 18}, "interband_ε2": {"0.5 eV": 56, "0.75 eV": 27, "1 eV": 16, "1.25 eV": 13, "1.5 eV": 13, "2 eV": 18, "3 eV": 17, "5 eV": 14}, "colour_CIELAB": {"L*": 73, "a*": 3, "b*": -2, "C*": 4}, "sunlight_absorbed_by_an_opaque_piece_percent": 50, "daylight_through_a_10_nm_film_percent": 27, "width_of_hyperbolic_range_eV": 0.0, "absorption_of_a_small_sphere_in_water_um2_per_um3": {"400 to 700 nm": 10, "700 to 1350 nm": 7.0}, "mean_interband_ε2_from_800_to_2500_nm": 22}, "structure": {"cell": {"a": 4.377, "c": 5.269}, "sites": [["Hf", "1a", 0, 0, 0], ["Ru", "1b", 0, 0, 0.5], ["Ru", "2d", "1/3", "2/3", 0.1894], ["Ga", "2d", "1/3", "2/3", 0.6825]], "relaxed_in": "r²SCAN", "starting_structure": "a calculated one from the Alexandria database"}, "ground_state": {"method": "r²SCAN", "program": "dft", "energy_above_hull_meV_per_atom": 0, "magnetic_order": "none"}, "notes_on_the_results": {"notes": ["The free electrons' plasma energy is 4.34 eV (4.6 across c and 3.8 along c). The plasmon is given for light polarised across c, where the crystal conducts best. That polarisation's ε₁ first rises through zero at 1.15 eV, but with an ε₂ of 15 that is too damped to count as a plasmon. The lowest zero that is sharp, or has little loss, is the plasmon at 21.22 eV.", "Up to 8 eV, the mean ε₂ of the transitions between bands has a local peak of 18 at 2.8 eV. For light polarised across c, the ε₂ of the transitions between bands is already over 1 at 0.3 eV, the lowest energy that is looked at, so no onset is given. A clear window, in which it stays under 1 just above the plasmon, is looked for only where the plasmon lies under 5 eV.", "Between 0.5 and 5 eV, a small sphere of it in water absorbs with its most prominent peak at 1.20 eV, where its cross-section for each volume is 8.3 μm² per μm³ and ε is −1.6 + 13i for the polarisation that absorbs most. By 5 eV that cross-section has risen further, to 37. The sphere's plasmon needs ε₁ near −3.5 and a small ε₂.", "From 5.11 eV to 5.54 eV, ε₁ is negative for one polarisation and positive for another, and that is the widest of several such stretches. But to count as hyperbolic it has to be larger in size than ε₂ in both, and no such range is 0.05 eV wide. Within that stretch it comes nearest at 5.42 eV, where ε is −1.3 + 13i across c and 1.5 + 15i along c."]}, "run_times": {"this_property": ["r²SCAN single point with independent-particle optics (6 atoms, 800 k-points, 48 empty bands, k·p interpolation between the k-points): 22 min on 4 vCPUs (AMD EPYC)."]}}